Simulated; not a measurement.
{"formula": "C6H8FNO2", "space_group": "P4_1", "property": "band gap", "method": {"name": "HSE06, without phonons or spin–orbit coupling, but for the values that name the coupling", "program": "dft", "known_error": "In our tests on crystals of molecules or rare-gas atoms, HSE06's gap was 2 to 4.6 eV narrower than our G₀W₀'s and 3.8 narrower than one measured band gap, though 0.3 above one edge of absorption."}, "notes": ["HSE06's band edges were sought on its k-mesh, at points where the ground state's bands lie at or near their edges, and where its own levels pointed to a narrower gap. So a place that symmetry doesn't fix is usually taken from those bands, and is only rough.", "Coordinates of k are in the reciprocal axes of the conventional cell."], "caution": "The crystal's structure or ground state is in some doubt; see the notes after the results.", "values": {"band_gap_eV": 7.14, "gap_type": "direct", "valence_top_at": "near k = (0.03, 0.23, 0.08)", "conduction_bottom_at": "near k = (0.03, 0.23, 0.08)", "least_direct_gap_eV": 7.14, "band_gap_with_spin_orbit_eV": 7.14}, "structure": {"cell": {"a": 6.477, "c": 13.761}, "sites": [["C", "4a", 0.0344, 0.331, 0], ["C", "4a", 0.0763, 0.6605, 0.9663], ["C", "4a", 0.0903, 0.2556, 0.5345], ["C", "4a", 0.1157, 0.6315, 0.5836], ["C", "4a", 0.1783, 0.4143, 0.6016], ["C", "4a", 0.2743, 0.5858, 0.0159], ["H", "4a", 0.0198, 0.176, 0.9708], ["H", "4a", 0.1128, 0.5639, 0.7278], ["H", "4a", 0.1089, 0.7701, 0.9087], ["H", "4a", 0.2145, 0.1865, 0.4915], ["H", "4a", 0.2299, 0.7511, 0.596], ["H", "4a", 0.2996, 0.6586, 0.0864], ["H", "4a", 0.3331, 0.3847, 0.6283], ["H", "4a", 0.4075, 0.6108, 0.9688], ["O", "4a", 0.0035, 0.5254, 0.4238], ["O", "4a", 0.2425, 0.3667, 0.027], ["N", "4a", 0.0332, 0.5194, 0.6674], ["F", "4a", 0.0005, 0.092, 0.5882]], "relaxed_in": "r²SCAN+rVV10", "starting_structure": "a measured one from the Crystallography Open Database"}, "ground_state": {"method": "r²SCAN+rVV10", "program": "dft", "energy_above_hull_meV_per_atom": 366, "band_gap_eV": 5.92, "magnetic_order": "none"}, "notes_on_the_results": {"notes": ["The valence bands are as high at Γ, to within 0.01 eV.", "Spin–orbit coupling doesn't change the gap in r²SCAN on this structure, and so is taken not to change HSE06's.", "The remaining notes are on the crystal's structure and ground state.", "Its volume ends 5% smaller than in the measured structure from which it began. The calculation leaves out thermal and zero-point expansion.", "Another structure of this formula, a measured one (COD 4025406) in space group P2_12_12_1, lies 7 meV per atom below the crystal."]}, "run_times": {"this_property": ["HSE06 single point with band energies (72 atoms, 8 k-points, bands at 4 k-points): 61 s on 16 vCPUs (Intel Xeon).", "r²SCAN single point (72 atoms, 16 k-points): 43 s on 4 vCPUs (Intel Xeon).", "r²SCAN single point (72 atoms, 64 k-points): 20 s on 16 vCPUs (Intel Xeon).", "r²SCAN single point with band energies, 3 runs (72 atoms, 16 k-points): from 21 s (bands at 17 k-points) to 25 s (bands at 16 k-points) on 16 vCPUs (Intel Xeon), summing to 68 s.", "r²SCAN+SOC single point with band energies (72 atoms, 16 k-points, with a search for the band edges over many further k-points): 3.7 min on 16 vCPUs (Intel Xeon).", "Together these used 1.7 vCPU-hours.", "Of these, the runs added for a study of the band edges with spin–orbit coupling (methods run: r²SCAN, r²SCAN+SOC) used 85 vCPU-minutes.", "A calculation may also rest on runs that weren't added for it."]}}